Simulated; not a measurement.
{"formula": "C19H15N3", "space_group": "P-1", "property": "effective masses", "method": {"name": "r²SCAN+rVV10 without spin–orbit coupling or phonons, as the bare bands' conductivity masses, averaged over each edge's carriers at 300 K", "program": "The DFT code and BoltzTraP2 26.3.1"}, "notes": ["A carrier's mass is the harmonic mean over directions.", "The distance to the next band is the least at one k-point, among the states within 0.1 eV of the edge.", "A density-of-states mass gives the effective density of states at 300 K, and can lie under the conductivity mass where a band isn't parabolic.", "Values are capped at 50 mₑ. A heavier mass is only rough, and the interpolation's noise can make it far too light.", "Coordinates of k are in the reciprocal axes of the conventional cell.", "The remaining notes are on the crystal's structure and ground state.", "In a crystal of molecules, the gap in r²SCAN+rVV10 was typically 35 to 45% narrower than by G₀W₀ in our tests."], "values": {"electron_mass_mₑ": "over 50", "electron_masses_by_direction_mₑ": {"at 26° from [1−11]": 39, "at 17° from [011]": 44, "at 14° from [11−1]": "over 50"}, "electron_density_of_states_mass_mₑ": 13, "effective_density_of_conduction_states_at_300_K_per_cm3": 1.2e+21, "conduction_bottom_at": "Γ", "distance_to_the_next_conduction_band_eV": 0.19, "hole_mass_mₑ": 9.4, "hole_masses_by_direction_mₑ": {"at 11° from [101]": 4.9, "at 26° from [01−1]": 14, "at 23° from [1−1−1]": 22}, "hole_density_of_states_mass_mₑ": 5.9, "effective_density_of_valence_states_at_300_K_per_cm3": 3.6e+20, "valence_top_at": "zone-boundary point k = (0, 0.5, 0)", "distance_to_the_next_valence_band_eV": 0.09}, "structure": {"cell": {"a": 8.039, "b": 8.278, "c": 11.284, "alpha": 77.46, "beta": 81.24, "gamma": 71.22}, "sites": [["C", "2i", 0.0093, 0.3128, 0.4454], ["C", "2i", 0.0129, 0.6109, 0.7717], ["C", "2i", 0.024, 0.8365, 0.1905], ["C", "2i", 0.0605, 0.3942, 0.3307], ["C", "2i", 0.0926, 0.175, 0.8858], ["C", "2i", 0.1165, 0.7739, 0.5423], ["C", "2i", 0.1272, 0.7434, 0.9726], ["C", "2i", 0.1369, 0.7, 0.7586], ["C", "2i", 0.19, 0.7808, 0.644], ["C", "2i", 0.2042, 0.7964, 0.1559], ["C", "2i", 0.2581, 0.7489, 0.041], ["C", "2i", 0.3131, 0.9738, 0.2582], ["C", "2i", 0.3287, 0.811, 0.2339], ["C", "2i", 0.4053, 0.2821, 0.0192], ["C", "2i", 0.4161, 0.7199, 0.961], ["C", "2i", 0.4279, 0.9918, 0.3315], ["C", "2i", 0.429, 0.3167, 0.639], ["C", "2i", 0.4441, 0.1536, 0.6162], ["C", "2i", 0.4594, 0.6655, 0.2851], ["H", "2i", 0.0237, 0.454, 0.1388], ["H", "2i", 0.028, 0.1225, 0.7228], ["H", "2i", 0.0651, 0.3194, 0.5252], ["H", "2i", 0.1567, 0.4641, 0.3207], ["H", "2i", 0.1577, 0.8374, 0.4535], ["H", "2i", 0.2326, 0.1445, 0.8557], ["H", "2i", 0.2124, 0.086, 0.2174], ["H", "2i", 0.2879, 0.8478, 0.6358], ["H", "2i", 0.3146, 0.3148, 0.0983], ["H", "2i", 0.3298, 0.4306, 0.5982], ["H", "2i", 0.3558, 0.3746, 0.9383], ["H", "2i", 0.3558, 0.1397, 0.5579], ["H", "2i", 0.4053, 0.1548, 0.0066], ["H", "2i", 0.4175, 0.1199, 0.3463], ["H", "2i", 0.4731, 0.5387, 0.2657], ["N", "2i", 0.0451, 0.2215, 0.9947], ["N", "2i", 0.2104, 0.7087, 0.8617], ["N", "2i", 0.3849, 0.6982, 0.8548]], "relaxed_in": "r²SCAN+rVV10", "starting_structure": "a measured one from the Crystallography Open Database"}, "ground_state": {"method": "r²SCAN+rVV10", "program": "dft", "energy_above_hull_meV_per_atom": 194, "magnetic_order": "none"}, "notes_on_the_results": {"notes": ["Electrons, whose edge lies at Γ: 38.6 mₑ at 26° from [1−11], 44.1 at 17° from [011] and 150 at 14° from [11−1], with a harmonic mean of 54. Their density-of-states mass, with all bands and valleys, is 13.3 mₑ. At the edge's own wavevector, the next band lies 0.22 eV higher. Among the states within 0.1 eV of the edge, that vertical distance falls to about 0.19 eV."], "on_the_method": {"known_error": "We have no test on crystals of molecules or on bands as narrow as its electrons' and holes', whose masses depend strongly on the functional, and whose real carriers often hop as small polarons."}}, "run_times": {"this_property": ["r²SCAN+rVV10 single point with band energies, 5 runs (74 atoms, 18 k-points): from 8 s (bands at 1 k-point) to 62 s (bands at 320 k-points) on 16 vCPUs (AMD EPYC), summing to 3.0 min.", "BoltzTraP2, band interpolation and Boltzmann transport (74 atoms, 4 bands, 232 irreducible k-points): 3 s on 4 vCPUs (AMD EPYC).", "Together these used 49 vCPU-minutes."]}}